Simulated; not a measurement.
{"formula": "RbSrTiCl6", "space_group": "Cc", "property": "Bader charges", "method": {"name": "r²SCAN+U+rVV10 (U = 1.4 eV on Ti), with Bader's analysis of the density", "program": "our DFT code", "known_error": "In our tests on over 100 crystals, our DFT code's and VASP's mean charges of an element differed by 0.01 e in the median, and by about 0.3 e at most, in perchlorates, where our DFT code's match a calculation with all the electrons."}, "notes": ["A Bader charge is not an oxidation state: in a salt it's usually smaller, and in an alloy it also counts how the atoms share the space.", "Our own script averages the atoms' charges, and gives any maximum of the density on a bond between two like atoms of a non-metal or metalloid to those atoms.", "The remaining notes are on the crystal's structure and ground state.", "In our tests on five chlorides and bromides, the gap in r²SCAN with a U was up to 1.5 eV too narrow.", "r²SCAN+U+rVV10 can choose the wrong magnetic order, or give one to a crystal that really has none.", "A U can give moments to a compound with one d electron that really has none, as it does the metal SrVO₃, and VO₂, whose ions really pair.", "With a U, an order of the d orbitals can distort a crystal far more than it really does."], "caution": "The crystal's structure or ground state is in some doubt; see the notes after the results.", "structure": {"cell": {"a": 6.851, "b": 12.105, "c": 11.419, "beta": 90.44}, "sites": [["Rb", "4a", 0, 0.0006, 0], ["Sr", "4a", 0.0026, 0.3342, 0.2918], ["Ti", "4a", 0.0034, 0.3328, 0.854], ["Cl", "4a", 0.0781, 0.1652, 0.7409], ["Cl", "4a", 0.2032, 0.4535, 0.7362], ["Cl", "4a", 0.209, 0.126, 0.239], ["Cl", "4a", 0.2704, 0.2753, 0.9788], ["Cl", "4a", 0.2842, 0.2686, 0.4811], ["Cl", "4a", 0.4573, 0.0034, 0.4766]], "relaxed_in": "r²SCAN+U+rVV10 (U = 1.4 eV on Ti)", "starting_structure": "a calculated one from the Alexandria database"}, "values": {"mean_charges_e": {"Rb": 0.87, "Sr": 1.66, "Ti": 1.92, "Cl": -0.74}, "mean_basin_volumes_Å3": {"Rb": 25.9, "Sr": 20.5, "Ti": 9.4, "Cl": 30.2}}, "ground_state": {"method": "r²SCAN+U+rVV10", "program": "our DFT code", "energy_above_hull_meV_per_atom": 43, "magnetic_order": "ferromagnetic", "kind_of_order_is_decided_in_this_method": false}, "notes_on_the_results": {"notes": ["The remaining notes are on the crystal's structure and ground state.", "The crystal's relaxation moved far from the starting structure.", "The crystal's relaxation began in space group P-31c with 18 atoms in the primitive cell, and didn't keep that symmetry.", "The magnetic order is undecided, since the lowest states are too close to rank with confidence."]}, "run_times": {"this_property": ["Our DFT code, r²SCAN+U+rVV10 single point with Bader charges (18 atoms, 96 k-points, spin-polarised): 82 s on 16 vCPUs (Intel Xeon)."]}}